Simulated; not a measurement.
{"title": "The resistivity that dilute Al adds to WSi2", "method": "Plane-wave PAW DFT in our DFT code, at 570 eV with a Fermi–Dirac smearing of 0.1 eV. In a small cell of 81 sites, r²SCAN relaxed each defect from one or more shaken starts with no symmetry, and the lowest end was searched for lower electronic and magnetic states in each functional but LAK, which is run without spin, and only where r²SCAN finds no moment. A moment that gains under 0.01 eV is dropped. That form, and up to two within 0.2 eV of it, were then relaxed with their symmetry held in a large cell of 225 sites at the crystal's own lattice, which chose between them. The resistivity is that of a lone defect in the infinite metal, to all orders in the large cell's self-consistent potential (on 4×4×4 k-points), and is averaged over its equivalent sites and orientations. One at.% is one defect for each 100 of the crystal's atoms. PBEsol, RPBE and LAK take the same structure, scaled to their own volume of the crystal. It's the cold, dilute limit, with no phonons, clusters or Kondo effect, and with no spin–orbit coupling unless that is named.", "our tests": "In our r²SCAN tests on about ten symmetric defects in six good metals, a denser mesh or a smearing of 0.04 eV changed the resistivity by at most 2%, and a cell of half the size by at most 4% (or 5% for one very weak scatterer). On 28 impurities' places, about twice as many fresh starts of the same kinds found nothing lower by more than about 0.01 eV, but other kinds of start often did. The functionals' spread is no bound on the error. Where H, B, C, N, O, F, P, S, Cl or Ar stands for a host atom, it was also searched from farther off that site. That found a lower form or pair at about one site in five, as their records say. Other guests had that search only in a few roomy hosts. About 600 of the searched sites also had a wider search in VASP, which led to a still lower form or pair at about 4% of them, so some of the rest probably have one too.", "lab check": "This method passed its lab check on elemental metals. The main method differed from the measured residual resistivities of 67 solutes and vacancies, in 12 elemental metals, by 30% on average, where our limit for passing is 35%. The 6 vacancies were off by a factor of 1.6 on average (5 too high), and the 12 solutes in cobalt by a factor of 1.6 on average (11 too low). The worst was a magnetic solute, too low by a factor of 4.9 in r²SCAN, but within a quarter in three other functionals. The main method differed from 6 less certain values, among them Ru's only two, by a factor of 2.3 on average. We found no measurement for Rh, Ir or a compound.", "host": {"formula": "WSi2", "structure": "C11b", "space group": "I4/mmm (139)", "a, b and c in r²SCAN, Å": [3.212, 3.212, 7.804]}, "defects": [{"defect": "Al on the W site", "the added resistivity in the dilute limit, in µΩ·cm per at.%, as a mean over directions": {"r²SCAN": 133.0, "PBEsol": 121.0, "RPBE": 122.0, "LAK": 136.0}, "the methods' range, as % of their mean": 12, "that resistivity along each axis, in r²SCAN": {"a": 170.0, "c": 58.3}, "that resistivity from the small cell, in r²SCAN": {"relaxed": 196.0, "with the host's atoms left on their sites": 207.0, "relaxed, with spin–orbit coupling": 232.0}, "the relaxed defect, in r²SCAN": {"nearest atoms' distances from it, Å (and those of their sites in the perfect crystal)": ["2 Si at 2.63 (2.61)", "8 Si at 2.67 (2.61)", "4 W at 3.19 (3.21)"], "largest move of a host atom, Å": 0.07, "swelling of the crystal at a fixed number of sites, Å³, from the stress": 3.2, "Bader charge, e": 2.12, "host atoms' median Bader charges, e": {"W": 0.1, "Si": -0.05}}, "search": {"starts": 1}, "doubts": ["Some of these results are doubtful; see the notes after them."], "notes_on_the_results": {"doubts": ["Defects add very much in this crystal, as they do in semimetals. The value is only the slope at vanishing concentration, with the pure, cold crystal's Fermi level. A whole at.% would shift and blur the bands, and may add far less, as it may at room temperature.", "The small cell's value is 47% higher, so the large one's may not have converged.", "Spin–orbit coupling, which these values lack, raises the small cell's by 18%.", "In r²SCAN, PBEsol, RPBE and LAK the program warns that the defect's disturbance fills the supercell."]}}, {"defect": "Al on the Si site", "the added resistivity in the dilute limit, in µΩ·cm per at.%, as a mean over directions": {"r²SCAN": 7.7, "PBEsol": 6.47, "RPBE": 6.86, "LAK": 8.5}, "the methods' range, as % of their mean": 27, "that resistivity along each axis, in r²SCAN": {"a": 7.8, "c": 7.49}, "that resistivity from the small cell, in r²SCAN": {"relaxed": 13.1, "with the host's atoms left on their sites": 15.3, "relaxed, with spin–orbit coupling": 14.1}, "the relaxed defect, in r²SCAN": {"nearest atoms' distances from it, Å (and those of their sites in the perfect crystal)": ["1 Si at 2.57 (2.60)", "4 Si at 2.61 (2.62)", "1 W at 2.63 (2.59)", "4 W at 2.67 (2.62)", "4 Si at 3.19 (3.21)"], "largest move of a host atom, Å": 0.04, "swelling of the crystal at a fixed number of sites, Å³, from the stress": 2.2, "Bader charge, e": 2.07, "host atoms' median Bader charges, e": {"W": 0.1, "Si": -0.05}}, "search": {"starts": 1}, "doubts": ["Some of these results are doubtful; see the notes after them."], "notes_on_the_results": {"doubts": ["Defects add very much in this crystal, as they do in semimetals. The value is only the slope at vanishing concentration, with the pure, cold crystal's Fermi level. A whole at.% would shift and blur the bands, and may add far less, as it may at room temperature.", "The small cell's value is 70% higher, so the large one's may not have converged.", "In r²SCAN, PBEsol, RPBE and LAK the program warns that the defect's disturbance fills the supercell."]}}], "where it sits": {"about": "Each place's energy over the lowest one's, in eV, with any host atom that it replaces returned to the crystal. Vibrations are left out, and this doesn't say how much dissolves. The energies depend on the host's chemical potentials, and are given at the two outer bounds, where one of its own point defects costs nothing. A compound that forms a second phase first can stop an eV or more short of either. A functional is left out if those defects lack it, or if in it they would form by themselves. A place that is lowest at both bounds is lowest at any composition, and otherwise these don't settle it.", "at the bound that is rich in W": {"on the W site": {"r²SCAN": 7.42, "PBEsol": 6.98, "RPBE": 6.67}, "on the Si site": {"r²SCAN": 0.0, "PBEsol": 0.0, "RPBE": 0.0}}, "at the bound that is rich in Si": {"on the W site": {"r²SCAN": 0.0, "PBEsol": 0.0, "RPBE": 0.0}, "on the Si site": {"r²SCAN": 0.84, "PBEsol": 0.91, "RPBE": 0.61}}, "halfway between those": {"on the W site": {"r²SCAN": 3.29, "PBEsol": 3.03, "RPBE": 3.03}, "on the Si site": {"r²SCAN": 0.0, "PBEsol": 0.0, "RPBE": 0.0}}}, "series": ["The resistivity of Al in place of an atom in conductors for wiring (those whose own defects typically add over 60 µΩ·cm per at.%)", "The resistivity of foreign atoms on the W site of WSi2", "The resistivity of foreign atoms on the Si site of WSi2"], "structures, in r²SCAN": {"crystal": {"primitive vectors, Å": [[0.0, -3.2116, 0.0], [-3.2116, 0.0, 0.0], [1.6058, -1.6058, -3.902]], "atoms, Å": ["W 0 0 0", "Si -1.6058 -1.6058 -1.289", "Si 0 -3.2116 -2.6131"], "supercell, in primitive vectors": [[0, 5, 0], [-5, 0, 0], [-4, -1, 3]]}, "Al on the W site": {"place in the crystal, Å": [0.0, 0.0, 0.0], "nearest atoms, from there": ["Al 0 0 0", "Si 0 0 2.629", "Si 0 0 -2.629", "Si 1.655 1.655 1.291", "Si -1.655 1.655 1.291", "Si 1.655 -1.655 1.291", "Si -1.655 -1.655 1.291", "Si -1.655 1.655 -1.291", "Si 1.655 1.655 -1.291", "Si -1.655 -1.655 -1.291", "Si 1.655 -1.655 -1.291", "W 0 -3.187 0", "W 0 3.187 0", "W -3.187 0 0", "W 3.187 0 0", "Si 0 3.222 2.613", "Si 3.222 0 2.613", "Si -3.222 0 2.613", "Si 0 -3.222 2.613", "Si 0 3.222 -2.613", "Si -3.222 0 -2.613", "Si 3.222 0 -2.613", "Si 0 -3.222 -2.613"]}, "Al on the Si site": {"place in the crystal, Å": [-1.606, -1.606, -1.289], "nearest atoms, from there": ["Al 0 0 -0.021", "Si 0 0 2.55", "Si 1.601 1.601 -1.328", "Si -1.601 1.601 -1.328", "Si 1.601 -1.601 -1.328", "Si -1.601 -1.601 -1.328", "W 0 0 -2.652", "W 1.632 -1.632 1.313", "W -1.632 -1.632 1.313", "W 1.632 1.632 1.313", "W -1.632 1.632 1.313", "Si 0 -3.19 0.003", "Si 0 3.19 0.003", "Si -3.19 0 0.003", "Si 3.19 0 0.003", "Si 0 3.212 2.584", "Si -3.212 0 2.584", "Si 3.212 0 2.584", "Si 0 -3.212 2.584", "W 0 3.218 -2.618", "W 3.218 0 -2.618", "W -3.218 0 -2.618", "W 0 -3.218 -2.618"]}}, "run_times": ["r²SCAN relaxation of the perfect crystal in our DFT code (3 atoms): 11 s on 8 vCPUs (AMD EPYC).", "r²SCAN relaxations from several starts, without symmetry, in our DFT code, 2 runs (81 atoms): 315 to 345 s each on 16 vCPUs (AMD EPYC).", "r²SCAN search for lower electronic states in our DFT code, 2 runs (81 atoms): 569 to 750 s each on 16 vCPUs (AMD EPYC 9755, Intel Xeon 6975P-C).", "PBEsol stresses of the perfect crystal, for its volume, in our DFT code (3 atoms): 13 s on 8 vCPUs (AMD EPYC).", "PBEsol search for lower electronic states in our DFT code, 2 runs (81 atoms): 148 to 156 s each on 16 vCPUs (Intel Xeon, Intel Xeon 6975P-C).", "RPBE stresses of the perfect crystal, for its volume, in our DFT code (3 atoms): 18 s on 8 vCPUs (AMD EPYC).", "RPBE search for lower electronic states in our DFT code, 2 runs (81 atoms): 141 to 304 s each on 16 vCPUs (Intel Xeon 6975P-C).", "r²SCAN relaxation in our DFT code, 2 runs (225 atoms): 346 to 398 s each on 16 vCPUs (Intel Xeon, Intel Xeon 6975P-C).", "r²SCAN residual resistivity in our DFT code, 6 runs (81 to 225 atoms): 96 to 651 s each on 16 vCPUs (AMD EPYC, AMD EPYC 9755, AMD EPYC 9R45, Intel Xeon, Intel Xeon 6975P-C).", "PBEsol residual resistivity in our DFT code (225 atoms): 590 s on 16 vCPUs (Intel Xeon).", "RPBE residual resistivity in our DFT code (225 atoms): 237 s on 16 vCPUs (AMD EPYC).", "LAK stresses of the perfect crystal, for its volume, in our DFT code (3 atoms): 16 s on 8 vCPUs (AMD EPYC).", "LAK residual resistivity in our DFT code (225 atoms): 596 s on 16 vCPUs (AMD EPYC 9755).", "r²SCAN+SOC residual resistivity in our DFT code, 2 runs (81 atoms): 501 to 679 s each on 16 vCPUs (Intel Xeon 6975P-C).", "r²SCAN single point on the perfect supercell in our DFT code, 2 runs (81 to 225 atoms): 11 to 48 s each on 16 vCPUs (AMD EPYC).", "PBEsol single point on the perfect supercell in our DFT code (225 atoms): 42 s on 16 vCPUs (AMD EPYC).", "RPBE single point on the perfect supercell in our DFT code (225 atoms): 44 s on 16 vCPUs (AMD EPYC).", "r²SCAN stresses of the perfect crystal, for its volume, in our DFT code (3 atoms): 19 s on 8 vCPUs (AMD EPYC).", "PBEsol residual resistivity in our DFT code, in which at least one calculation stopped for want of memory: 582 s on 16 vCPUs (Intel Xeon 6975P-C).", "PBEsol residual resistivity in our DFT code (225 atoms): 35 s on one H100.", "RPBE residual resistivity in our DFT code, in which at least one calculation stopped for want of memory: 282 s on 16 vCPUs (AMD EPYC).", "RPBE residual resistivity in our DFT code (225 atoms): 24 s on one H100.", "LAK residual resistivity in our DFT code, in which at least one calculation stopped for want of memory: 1,924 s on 16 vCPUs (Intel Xeon).", "LAK residual resistivity in our DFT code (225 atoms): 36 s on one H100."]}